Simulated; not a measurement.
{"formula": "GeO2", "space_group": "P6_322", "property": "spin–orbit splittings at the band edges", "method": {"name": "r²SCAN with spin–orbit coupling", "program": "dft", "known_error": "In our tests on 11 semiconductors with no atom heavier than tellurium, r²SCAN's split-off energies were typically 5% under the measured ones (in Carrier and Wei, arXiv:cond-mat/0403409), while its gaps are usually too narrow, and its spin splittings have had only one test against measurement (Sakano et al., arXiv:1205.3005)."}, "notes": ["The bands, and so the gap, were made self-consistent with spin–orbit coupling, with no atom moved.", "Coordinates of k are in the reciprocal axes of the conventional cell.", "The remaining notes are on the crystal's structure and ground state.", "The gap in r²SCAN is typically 20 to 30% too narrow, by our tests."], "structure": {"cell": {"a": 5.139, "c": 9.193}, "sites": [["Ge", "4f", "1/3", "2/3", 0.0632], ["O", "2c", "1/3", "2/3", 0.25], ["O", "6g", 0.3636, 0, 0]], "relaxed_in": "r²SCAN", "starting_structure": "a calculated one from the Alexandria database"}, "values": {"r²SCAN_gap_without_the_coupling_eV": 4.13, "r²SCAN_gap_with_the_coupling_eV": 4.12, "valence_top_at": "near k = (0, 0, 0.33)", "conduction_bottom_at": "Γ", "valence_spin_splitting_meV": 12, "conduction_spin_splitting_meV": 0, "conduction_spin_splitting_coefficient_α_eV_Å": "under 0.05"}, "measured": ["Measured on GeO2 (rutile, P42/mnm): band gap 4.6 eV.", "Measured on GeO2 (rutile, P42/mnm): band gap 4.68 eV (10 K, optical absorption).", "Measured on GeO2 (rutile, P42/mnm): band gap 4.68 eV."], "ground_state": {"method": "r²SCAN", "program": "dft", "energy_above_hull_meV_per_atom": 114, "magnetic_order": "none"}, "notes_on_the_results": {"notes": ["Without the coupling, neither edge is a threefold level that lies clear of the other bands, so no split-off energy is given.", "Spins at the valence edge: the band's two branches lie 12 meV apart. The edge lies 0.114 Å⁻¹ from A, where time reversal makes them meet, and 34 meV higher than the band there. That is more than the splitting, so the edge has been moved by something else, and no linear coefficient describes it.", "Spins at the conduction edge: the band's two branches lie within 1 meV of each other. Near Γ they have no splitting that is linear in k, or one with a coefficient under 0.05 eV Å.", "The remaining notes are on the crystal's structure and ground state.", "The crystal lies 114 meV per atom above another structure of this formula, one from the Materials Project in space group P4_2/mnm."]}, "run_times": {"this_property": ["r²SCAN+SOC single point with band energies (12 atoms, 75 k-points, with a search for the band edges over many further k-points): 16 s on 16 vCPUs (AMD EPYC)."]}}